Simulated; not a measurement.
{"step": "cyclo[C(CHCH)CCCHCH]* → CHCHCCHCHCC*", "face": "NiAl(100)", "about": "Part of a network of reactions for the thermal atomic layer deposition of NiAl on itself. The slab was cut from the crystal at rev-vdW-DF2's lattice (a = 2.881 Å), and is 8.6 Å thick, with its lowest 57% of atoms held and Al outermost. In rev-vdW-DF2 its surface energy is 26% above that of the lowest face that was tried, (110), at chemical potentials midway between those of the film's equilibria with its two neighbouring solids. In rev-vdW-DF2's tests of this slab with Cl, CO and an adatom, a finer k-mesh than the energies' moved an energy of adsorption by up to 0.02 eV (1.4%), a wider cell (where the site was the same) by 0.007 eV (0.4%), and more held layers by 0.03 eV (1.9%), where the percentages are of those energies' mean size.", "method": "Plane-wave PAW DFT in our DFT code. rev-vdW-DF2 made the structures and vibrations, from starts that learned potentials proposed, and r²SCAN+rVV10, optB88-vdW and RPBE are single points on those structures. optB88-vdW is close kin to rev-vdW-DF2, so their agreement shows little, and RPBE has no dispersion, so it binds large fragments too weakly. A star marks what is adsorbed. Each fragment is alone in its cell on a clean face, where a film that grows is crowded and rough. Energies are electronic, with no zero-point energy unless they say so. The slab is Al48Ni36, with its lowest 48 atoms held, in a cell of 1.00 nm² by 27.5 Å, with a dipole correction. Its k-mesh is 2×2 shifted for structures and 3×3 shifted for energies, which are extrapolated from a Gaussian smearing of 0.2 eV. Each energy had a search for lower electronic states. rev-vdW-DF2's also tested for a magnet, and the other methods have spin only where it found one. Wavenumbers are with the slab held still, so by the reduced mass the stretch of a bond to one of its atoms is too low, by up to about half where that atom is much the lighter. Reactants and products are each at their lowest found, and apart, from runs that aren't among those timed here. Atoms count as bonded within 1.22 times the sum of their covalent radii plus 0.1 Å, and hollows of different stacking aren't told apart.", "search": "The learned potential PET-MAD began 18 scans and 40 guesses with the bonds half made, and refined the lowest, which it also tried at 24 other places. Another learned potential climbed from 32 copies of the lowest tops. DFT tried 1 of the lowest paths, and a lower one may exist. Moves between sites and conformers are taken to be faster than the step. One calculator jumped between all these structures, which is the likely cause of any warning on its trajectory's energy.", "known_errors": ["Against 15 barriers of small molecules on Ru, Rh, Ir and NiAl, derived from measurements (three are those of functionals that match molecular beams, one of them RPBE), the mean absolute error was 0.41 eV (46% of the mean size) in rev-vdW-DF2, 0.50 (55%) in r²SCAN+rVV10, 0.35 (39%) in optB88-vdW and 0.16 (18%) in RPBE. On average rev-vdW-DF2 put the 7 from the gas 0.56 eV (77%) too low, the 5 splittings on the surface 0.29 eV (31%) too low and the 3 recombinations 0.28 eV (22%) too high. In rev-vdW-DF2, 29 differences between them of over 0.2 eV (0.87 on average) were 58% off, and 86% had the right sign. So rev-vdW-DF2 missed our pass mark (0.2 eV and 25%, with differences under 50% off and 85% right in sign). RPBE met it. Trends between faces are barely tested. No measured case had a halogen, a precursor or a large ligand, or was on Mo or a silicide.", "A random 162 steps were searched again on PET-MAD alone, about three times as hard and from another seed. In rev-vdW-DF2 its top was over 0.1 eV lower (about 14% of a typical barrier) in 24, and that much higher in 11. Only 10 of the lower ones were converged saddles that lead to the products, and those were at most 0.5 eV lower.", "As a test of the program alone, VASP made r²SCAN+rVV10 single points on the same structures for 1099 steps of smaller fragments without spin. Its barriers differed from our DFT code's by a mean 0.004 eV (0.6% of their mean size), and by at most 0.03."], "outcome": "The top is a saddle that was converged on DFT's forces, with a negative curvature along its mode. DFT relaxations from its two sides gave the structures before and after it. Those could stop at 0.05 eV/Å, so either may be a shelf and no true minimum.", "top_above_the_reactants_eV": {"rev-vdW-DF2": 1.84, "r²SCAN+rVV10": 1.84, "optB88-vdW": 1.86, "RPBE": 2.07, "range": "0.23 eV, 12% of their mean size (0.02 eV without RPBE)"}, "reaction_energy_eV": {"rev-vdW-DF2": 0.37, "r²SCAN+rVV10": 0.19, "optB88-vdW": 0.4, "RPBE": 0.67, "range": "0.48 eV, 118% of their mean size (0.21 eV without RPBE)", "signs": "agree"}, "rates": {"about": "By transition-state theory, at kT/h over the highest in free energy of the top and the two sides, with no tunnelling, diffusion or count of equivalent paths. Where two fragments meet, a constant is per site, and is to be multiplied by both coverages. The adsorbate's atoms vibrate harmonically on a rigid slab, with imaginary modes and those under 50 cm⁻¹ raised to that, which understates the entropy of what is loosely bound.", "°C": [200, 300, 400], "forward": {"rev-vdW-DF2_zero_point_change_to_the_top_eV": -0.09, "rev-vdW-DF2_prefactor_over_the_top_at_300_°C_per_s": "6.1e+12", "log10_rate_constant_per_s": {"rev-vdW-DF2": [-5.8, -2.5, -0.2], "r²SCAN+rVV10": [-5.9, -2.5, -0.2], "optB88-vdW": [-6.1, -2.8, -0.4], "RPBE": [-8.3, -4.6, -1.9], "range": [2.5, 2.1, 1.7], "range_without_RPBE": [0.3, 0.3, 0.2]}}, "backward": {"rev-vdW-DF2_zero_point_change_to_the_top_eV": -0.02, "rev-vdW-DF2_prefactor_over_the_top_at_300_°C_per_s": "1.2e+13", "log10_rate_constant_per_s": {"rev-vdW-DF2": [-2.4, 0.3, 2.3], "r²SCAN+rVV10": [-4.3, -1.2, 1.0], "optB88-vdW": [-2.4, 0.3, 2.3], "RPBE": [-1.6, 1.0, 2.8], "range": [2.7, 2.2, 1.8], "range_without_RPBE": [1.9, 1.5, 1.3]}}}, "in_rev-vdW-DF2": {"apart": {"cyclo[C(CHCH)CCCHCH]*": "C to 2 Al (×3)", "CHCHCCHCHCC*": "C to 3 Al; C to 2 Al (×3); C to 1 Al"}, "along_the_path": {"before": {"eV_against_the_top_on_the_structures_mesh": -1.87, "parting_C5–C6_Å": 1.44, "bonded": "C to 2 Al (×3)"}, "top": {"eV_against_the_top_on_the_structures_mesh": 0.0, "parting_C5–C6_Å": 2.22, "bonded": "C to 2 Al (×2); C to 1 Al; C to 3 Al and 1 Ni"}, "after": {"eV_against_the_top_on_the_structures_mesh": -0.3, "parting_C5–C6_Å": 2.87, "bonded": "C to 2 Al; C to 1 Al (×2); C to 4 Al and 1 Ni"}}, "at_the_top": {"bonds_to_the_slab_Å": {"C1–Al(s)": [2.03, 2.11], "C5–Al(s)": [2.09], "C6–Al(s)": [1.92, 2.17, 2.31], "C6–Ni(s)": [2.11], "C7–Al(s)": [2.08, 2.11]}, "own_bonds_Å": {"C1–C3": 1.44, "C3–C5": 1.39, "C6–C7": 1.42, "C7–C8": 1.44, "C5–C10": 1.44, "C8–C10": 1.37}, "bader_charge_e": -3.87, "bader_charges_e": {"C1": -1.14, "C3": -0.03, "C5": -0.54, "C6": -1.25, "C7": -0.93, "C8": -0.02, "C10": -0.03}, "work_function_eV": {"clean": 4.22, "with_it": 4.03}, "d_band_centre_of_the_bonded_atoms_when_clean_eV": -1.98, "largest_move_of_a_slab_atom_Å": 0.21, "wavenumbers_cm-1": "279i 109 169 201 261 284 303 331 355 422 444 492 530 613 725 759 783 866 896 978 1011 1082 1137 1195 1237 1275 1346 1408 1437 2936 2958 3038 3087", "structure_Å": "C1 0.00 0.00 1.66; H2 -0.82 0.38 2.29; C3 1.12 -0.44 2.45; H4 0.93 -0.53 3.53; C5 2.40 -0.81 2.05; C6 2.93 -2.47 0.68; C7 4.05 -2.90 1.42; C8 4.21 -2.32 2.73; H9 5.01 -2.64 3.40; C10 3.39 -1.26 3.00; H11 3.48 -0.72 3.95; Al(s) 0.48 1.15 0.05; Al(s) -0.92 -1.12 0.12; Al(s) 2.90 -0.39 0.05; Ni(s) 3.33 -2.43 -1.39; Al(s) 1.21 -2.89 -0.08; Al(s) 3.88 -4.49 0.08; Al(s) 5.43 -2.13 0.02"}}, "run_times": ["a search for a fragment's poses with the learned potential PET-MAD (95 atoms): 948 s on 16 vCPUs (Intel Xeon).", "a search for a step's saddles with the learned potential PET-MAD (95 atoms): 1,234 s on 16 vCPUs (Intel Xeon).", "rev-vdW-DF2 search for a saddle and its ends in our DFT code, with the learned potential PET-MAD choosing the steps (95 atoms): 480 s on 16 vCPUs (AMD EPYC).", "rev-vdW-DF2 relaxation of a slab in our DFT code (84 atoms): 53 s on 16 vCPUs (Intel Xeon).", "rev-vdW-DF2 single point on a slab in our DFT code, with a search for lower electronic states, 3 runs (84 to 95 atoms): 37 to 988 s each on 16 vCPUs (AMD EPYC, Intel Xeon).", "r²SCAN+rVV10 single point on a slab in our DFT code, with a search for lower electronic states, 2 runs (84 to 95 atoms): 130 to 477 s each on 16 vCPUs (AMD EPYC, Intel Xeon).", "optB88-vdW single point on a slab in our DFT code, with a search for lower electronic states, 2 runs (84 to 95 atoms): 73 to 134 s each on 16 vCPUs (Intel Xeon).", "RPBE single point on a slab in our DFT code, with a search for lower electronic states, 2 runs (84 to 95 atoms): 44 to 132 s each on 16 vCPUs (Intel Xeon).", "searches for saddles and their ends with a learned potential, and not DFT (95 atoms): 19 s on one shared H100.", "rev-vdW-DF2 force constants of an adsorbate by finite differences in our DFT code, 2 runs (95 atoms): 480 to 521 s each on 16 vCPUs (AMD EPYC, Intel Xeon)."]}